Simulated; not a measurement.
{"material": "amorphous Ge₁₇Se₅₅S₂₈", "nominal_atomic_percent": {"Ge": 17.0, "S": 28.0, "Se": 55.0}, "how_its_cells_were_made": "A learned potential (a NEP) cooled 6 melts of about 100 atoms (starting temperature 1200 K) at 0.7 K/ps, under 0.3 GPa, and another, PET-MAD, annealed them. VASP, in r²SCAN+rVV10 without spin, then relaxed each glass's atoms and volume at 0 K. The melts were cooled under a load, which was chosen to bring six trial glasses near their measured densities. So fast a quench leaves more disorder than a real glass has, and the composition may really crystallise or unmix.", "cell": "Number 6 of 6. One cell's values scatter about the glass's.", "atoms_in_the_cell": {"Ge": 17, "S": 28, "Se": 55}, "structure": {"method": "A learned potential's quench, last relaxed in r²SCAN+rVV10 by our DFT code.", "cubic_cell_side_angstrom": 14.459, "positions_angstrom": {"Ge": [[8.83, 0.14, 13.5], [11.08, 3.32, 12.85], [12.18, 5.27, 7.22], [11.7, 8.04, 0.98], [9.26, 8.88, 11.07], [14.05, 3.77, 10.95], [6.61, 4.07, 5.14], [12.46, 12.84, 8.45], [6.59, 9.16, 8.67], [1.01, 12.85, 8.53], [13.43, 2.92, 5.11], [5.69, 6.24, 2.36], [1.09, 4.45, 13.96], [3.95, 9.47, 6.49], [9.39, 7.06, 8.44], [3.0, 7.96, 9.23], [5.8, 14.44, 0.69]], "S": [[11.18, 9.58, 13.83], [7.66, 7.78, 7.26], [7.28, 2.0, 4.51], [3.15, 8.54, 3.08], [0.51, 4.78, 9.17], [4.85, 8.33, 1.95], [13.95, 0.06, 8.58], [8.03, 10.35, 9.92], [9.19, 1.56, 5.12], [5.68, 10.67, 7.33], [13.51, 9.95, 5.57], [0.67, 1.89, 11.5], [13.35, 12.01, 5.34], [13.96, 11.19, 8.79], [7.38, 13.41, 12.27], [14.25, 4.32, 1.33], [12.72, 3.1, 7.2], [5.8, 2.63, 8.27], [7.99, 0.17, 1.12], [8.71, 6.79, 10.53], [5.51, 4.54, 13.62], [14.06, 5.28, 12.55], [2.59, 6.08, 14.42], [0.09, 6.21, 2.1], [11.43, 8.98, 2.99], [12.65, 6.39, 5.34], [7.93, 11.62, 4.79], [2.3, 9.65, 7.97]], "Se": [[5.14, 8.16, 10.25], [1.23, 12.41, 13.96], [14.26, 0.71, 5.03], [4.4, 13.94, 9.03], [2.21, 12.91, 6.45], [6.51, 4.57, 7.48], [13.65, 9.2, 3.54], [4.26, 3.87, 4.8], [1.49, 7.71, 11.08], [7.33, 2.16, 9.8], [2.93, 13.41, 2.35], [9.07, 13.58, 8.44], [13.07, 13.55, 1.83], [14.4, 11.68, 1.38], [9.03, 9.35, 13.39], [5.57, 0.13, 12.77], [11.22, 8.63, 8.32], [11.58, 9.06, 10.63], [4.0, 5.86, 12.72], [10.48, 5.63, 13.15], [0.93, 4.21, 4.7], [5.1, 12.54, 1.93], [12.38, 0.28, 12.73], [7.99, 9.44, 4.54], [2.06, 9.56, 12.36], [14.02, 7.71, 0.53], [2.07, 2.44, 13.16], [6.91, 5.78, 0.33], [4.55, 7.18, 6.28], [3.0, 6.11, 7.71], [2.57, 13.11, 10.32], [11.77, 3.23, 10.56], [0.39, 11.31, 12.1], [3.66, 0.96, 3.32], [3.26, 0.42, 7.23], [10.55, 1.58, 3.37], [0.17, 0.63, 2.71], [0.36, 6.23, 5.81], [10.68, 12.88, 10.01], [3.77, 4.89, 2.72], [11.72, 3.59, 3.57], [8.36, 9.27, 2.14], [12.53, 2.07, 14.26], [11.45, 12.61, 6.29], [10.38, 6.08, 1.01], [4.59, 1.92, 1.37], [9.84, 5.0, 7.42], [10.8, 13.31, 13.75], [3.35, 10.35, 4.35], [13.4, 6.35, 8.98], [8.43, 11.56, 1.58], [9.6, 12.27, 3.51], [8.87, 2.4, 12.78], [7.39, 6.03, 4.04], [9.17, 1.46, 8.55]]}}, "density": {"method": "The volume that VASP's r²SCAN+rVV10 gave after the learned potential's quench.", "known_error": "It was about 4% under the measured density in 32 chalcogenide glasses and films.", "g_per_cm3": 3.56}, "thermal_conductivity": {"method": "Calculated by the harmonic theory of Allen and Feldman, in r²SCAN+rVV10 without spin, by our plane-wave PAW DFT code. That relaxed the cell's atoms again at its volume, to 0.003 eV/Å, and found its force constants by perturbation theory, at 300 eV and Γ. They were interpolated to 4×4×4 wavevectors, with the long-ranged forces of the Born charges. A mode's diffusivity sums its couplings to the others by the heat flux, and we gave that sum's delta function a Gaussian's standard deviation of 0.45 meV, which is four spacings of the lower half of the modes. The modes have Bose–Einstein statistics, and the structure is frozen at every temperature. Anharmonicity, the long free paths of sound waves, any electrons' heat and a film's interfaces are left out.", "known_error": "It usually reads low, and it failed its check on changes. For about 35 chalcogenide glasses and films at room temperature, it gave a median of about 0.75 of the measured value, and 0.6 to 1.15 for eight in ten. Most bulk selenides read about 0.7, as did Ge₂Sb₂Te₅, the best-measured film, while one laboratory's films and two Te-rich glasses mostly read high. It followed the changes among bulk Ge–Ga–Se glasses, but among like tellurides it did worse than assuming none. Other temperatures are unchecked, and many such glasses soften or crystallise below 600 K.", "at_300_k_w_per_m_k": 0.116, "along_x_y_and_z_at_300_k_w_per_m_k": [0.126, 0.0926, 0.13], "by_temperature_w_per_m_k": {"100 K": 0.105, "150 K": 0.111, "200 K": 0.114, "250 K": 0.115, "300 K": 0.116, "400 K": 0.117, "500 K": 0.117, "600 K": 0.118}}, "dielectric_response": {"method": "Perturbation theory in r²SCAN+rVV10 by our DFT code, on one shifted k-point, with the ions' part from the harmonic modes at Γ. One soft mode can dominate that part in a cell.", "known_error": "These weren't checked against measurements, and defect levels in a quenched cell's gap can inflate them. In 99 chalcogenide cells the electronic constant was a median 6% above that of a method in VASP, and the static one 9%.", "electronic_dielectric_constant": 5.65, "static_dielectric_constant": 6.92, "mean_born_charges_e": {"Ge": 2.36, "S": -0.85, "Se": -0.3}}, "run_times": ["r²SCAN+rVV10 relaxation, perturbation theory with a field and Allen–Feldman sums in our DFT code (100 atoms): 986 s on 16 vCPUs (AMD EPYC)."]}